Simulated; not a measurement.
{"formula": "Rb4CuCd3F12", "space_group": "I4/mmm", "property": "band gap", "method": {"name": "HSE06, without phonons or spin–orbit coupling", "program": "dft", "known_error": "In our tests on 44 magnetic insulators of 3d metals, HSE06 missed the measured gap, mostly an edge of absorption, by 0.7 eV on average, and was usually too wide."}, "notes": ["Whether the gap is direct is left open, since the calculated cell is nearly 4 copies of a smaller one, whose bands it folds together.", "Excitations within a partly filled d shell can absorb light far below this gap.", "The remaining notes are on the crystal's structure and ground state.", "r²SCAN can choose the wrong magnetic order, or give one to a crystal that really has none."], "caution": "The crystal's structure or ground state is in some doubt; see the notes after the results.", "values": {"band_gap_eV": 4.02, "gap_type": null, "least_direct_gap_eV": null, "sizes_of_the_largest_moments_within_atomic_spheres_μB": {"Cu": 0.84}}, "structure": {"cell": {"a": 8.724, "c": 8.582}, "sites": [["Rb", "8f", 0.25, 0.25, 0.25], ["Cu", "2a", 0, 0, 0], ["Cd", "2b", 0, 0, 0.5], ["Cd", "4c", 0, 0.5, 0], ["F", "4d", 0, 0.5, 0.25], ["F", "4e", 0, 0, 0.2247], ["F", "8i", 0.2429, 0, 0], ["F", "8j", 0.2529, 0.5, 0]], "relaxed_in": "r²SCAN", "starting_structure": "a calculated one from the Alexandria database"}, "ground_state": {"method": "r²SCAN", "program": "dft", "energy_above_hull_meV_per_atom": 17, "band_gap_eV": 0.97, "magnetic_order": "ferromagnetic", "kind_of_order_is_decided_in_this_method": false}, "notes_on_the_results": {"notes": ["The remaining notes are on the crystal's structure and ground state.", "The crystal's relaxation began in space group Im-3m with 20 atoms in the primitive cell, and didn't keep that symmetry.", "The magnetic order is undecided, since the lowest states are too close to rank with confidence. The spins lie 7.5 Å or more apart and hardly couple, so they would be paramagnetic at all but the lowest temperatures."]}, "run_times": {"this_property": ["HSE06 single point with band energies (20 atoms, 3×3×3 k-mesh, bands at 7 k-points, spin-polarised): 57 s on 16 vCPUs (Intel Xeon)."]}}